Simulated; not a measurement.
{"formula": "Tl3CeSb2Se6", "space_group": "C2/m", "property": "magnetic ground state among collinear orders", "method": {"name": "r²SCAN+rVV10", "program": "dft", "known_error": "On compounds of Ce, Yb and the actinides in our tests, it told rightly whether a magnet has a net moment or is an antiferromagnet in 29 of 41, and gave moments to 30 of 43 that have no magnetic order. Its competing phases and elements may have used any of our builds. Put on one zero, their energies agreed within 0.13 meV per atom in nine of ten, but about one magnetic run in fifty ended in another state."}, "notes": ["The moments are spins alone, and a site's is that within a sphere whose radius is about 0.4 of its atom's shortest bond.", "The values with spin–orbit coupling rest on a further run, with no atom moved and the spins started along c. All the others leave it out. A small change in Ce's spin doesn't show that the coupling matters little.", "r²SCAN leaves the 4f electron of trivalent Ce at the Fermi level, which can make an insulator a metal. A partly filled 4f shell has several states in r²SCAN, and a calculation can end in one that is up to 0.1 eV per atom above the lowest.", "The ground state's two gaps alone don't show whether spin–orbit coupling has inverted the bands.", "Beside the open 4f shell of trivalent Ce, Eu or Yb, the gap in r²SCAN+rVV10 usually opens at the 4f levels, and was 4 to 8 times too narrow in our tests on five oxides.", "With spin–orbit coupling a gap in r²SCAN+rVV10 is usually too narrow, unless the bands are inverted, so it needn't be nearer the real one than the gap without.", "The moment on Ce is the spin alone, without the orbital moment, which opposes the spin and is usually larger."], "caution": "Some of these results are doubtful; see the notes after them.", "values": {"magnetic_order": "ferromagnetic", "kind_of_order_is_decided_in_this_method": false, "net_moment_μB_per_formula_unit": 1.0, "magnetisation_T": 0.033, "site_moments_μB": {"Ce": 1.02}, "with_spin_orbit": {"sizes_of_spin_moments_μB": {"Ce": 0.99}, "net_spin_moment_μB_per_formula_unit": 0.96}, "without_it_on_the_same_k_points": {"sizes_of_spin_moments_μB": {"Ce": 0.99}, "net_spin_moment_μB_per_formula_unit": 1.0}, "list_of_orders": [{"order": "spins opposed in none of the Ce–Ce pairs at 7.32 Å and all at 7.93 Å", "energy_meV_per_magnetic_atom": -0.2}, {"order": "spins opposed in 2/3 of the Ce–Ce pairs at 7.32 Å and all at 7.93 Å", "energy_meV_per_magnetic_atom": -0.1}, {"order": "spins opposed in 2/3 of the Ce–Ce pairs at 7.32 Å and none at 7.93 Å", "energy_meV_per_magnetic_atom": 0.0}, {"order": "parallel spins", "energy_meV_per_magnetic_atom": 0}]}, "structure": {"cell": {"a": 7.329, "b": 12.662, "c": 7.928, "beta": 107.86}, "sites": [["Tl", "2a", 0, 0, 0], ["Tl", "4g", 0, 0.3366, 0], ["Ce", "2d", 0, 0.5, 0.5], ["Sb", "4h", 0, 0.1663, 0.5], ["Se", "4i", 0.2266, 0, 0.7087], ["Se", "8j", 0.2428, 0.3292, 0.714]], "relaxed_in": "r²SCAN+rVV10", "starting_structure": "a calculated one from the Alexandria database"}, "ground_state": {"method": "r²SCAN+rVV10", "program": "dft", "energy_above_hull_meV_per_atom": 8}, "notes_on_the_results": {"notes": ["By their coarse meshes of k-points, the list's energies can be several meV off.", "The magnetic order is undecided, since the lowest states are too close to rank with confidence. One of them has opposed spins and no net moment, and the values are for another. The spins lie 7.3 Å or more apart and hardly couple, so they would be paramagnetic at all but the lowest temperatures.", "No state is clearly lower than this one, of those found from seven collinear starts. The list's distances and energies, per Ce, are from rougher runs with fewer k-points, on the structure relaxed from parallel spins. With the full k-points, and relaxed only where that promised a gain, the best other state lies 0.1 meV per Ce lower. That is so slight that parallel spins are shown by convention. The list leaves out the state without moments, which lies at +595."]}}